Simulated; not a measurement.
{"formula": "Cs2SO4", "space_group": "Pnma", "property": "point defect", "of": {"defect": "Ba on Cs's site", "site": ["Cs", "4c", 0.0121, 0.25, 0.1982]}, "method": {"name": "r²SCAN supercell at one k-point, searched from several starting structures in PBEsol, corrected for its size, and set against HSE06's band edges", "program": "VASP 6.6.1, with our DFT code for the band edges and the permittivity, and pydefect 0.10.1 for the correction"}, "notes": ["The remaining notes are on the crystal's structure and ground state.", "The gap in r²SCAN is typically 20 to 30% too narrow, by our tests."], "caution": "Some of these results are doubtful; see the notes after them.", "structure": {"cell": {"a": 8.279, "b": 6.259, "c": 10.962}, "sites": [["Cs", "4c", 0.0121, 0.25, 0.1982], ["Cs", "4c", 0.3264, 0.25, 0.9086], ["S", "4c", 0.2587, 0.25, 0.5828], ["O", "4c", 0.2026, 0.25, 0.4536], ["O", "4c", 0.4376, 0.25, 0.5881], ["O", "8d", 0.1949, 0.056, 0.6448]], "relaxed_in": "r²SCAN", "starting_structure": "a measured one from the Crystallography Open Database"}, "values": {"host_band_gap_eV": 7.02, "stable_charges": [1, 0], "further_charges_may_be_stable": true, "transition_levels": [{"charges": "+1/0", "above_valence_band_eV": 5.34, "below_conduction_band_eV": 1.68, "kind": "electron localised at the defect"}], "formation_energy_with_fermi_level_at_valence_band_top_eV": {"+1": -3.52, "0": 1.82}, "formation_energy_with_fermi_level_in_mid_gap_eV": -0.01, "growth_for_these_energies": {"favours_the_defect": "most", "chemical_potentials_from_elements_at_0_K_eV": {"Ba": -3.05, "Cs": -1.32}, "in_equilibrium_with": ["solid BaO from the Materials Project", "solid BaS from the Materials Project", "solid BaSO₄ from the Materials Project"]}, "unpaired_electrons": {"+1": 0, "0": 1}, "capture_of_a_carrier": {"charge_before": 0, "captures": "hole", "zero_phonon_line_eV": 5.34, "relaxation_energy_eV": 3.67, "mean_phonon_energy_meV": 55, "huang_rhys_factor": 66.9, "classical_barrier_to_nonradiative_capture_eV": 0.19, "emission_peak_if_radiative_eV": 1.67, "emission_width_at_300_K_eV": 1.19}}, "ground_state": {"method": "r²SCAN", "program": "our DFT code", "energy_above_hull_meV_per_atom": 0, "magnetic_order": "none"}, "notes_on_the_results": {"notes": ["Charges from +1 to −1 were calculated, in a supercell of 56 atoms whose images lie 10.4 Å apart. There, at one mean-value k-point, away from Γ, VASP relaxed 13 defect structures with PBEsol, and then, with r²SCAN, the best at each charge that the defect held. A relaxation stops, often at its first step in the second functional, once it is predicted to gain under 4 meV more in the first or 8 meV in the second, and that gain is counted. One that runs out of steps may have up to 50 meV left. The size correction (after Kumagai and Oba) uses a static permittivity of 6.4 to 7.0 by axis. Of two sites it is on the one that is lowest at a charge of +1, by 0.16 eV in PBEsol. Its other charges were started only there, and on another site its levels may differ.", "Aligned by the mean electrostatic potential, HSE06's valence-band top lies 0.84 eV below r²SCAN's, and its conduction-band bottom 0.15 eV above r²SCAN's, whose gap is 6.03 eV with the supercell's settings. Unless it is said below, a deep level stays put while those edges move, so its depth changes by that edge's shift.", "At the level (+1/0) the electron is localised in an antibonding orbital around one O (one with 1 Ba, 4 Cs and 1 S neighbours). Its energy is taken from the orbital that it fills, in the distorted cell with that orbital empty, since r²SCAN would spread it out, and moves with the conduction-band bottom from r²SCAN to HSE06. It isn't known whether the defect can turn negative, since no starting structure put a second electron into the first one's distortion.", "At a charge of +1, it has 9 O at 2.81 to 3.21 Å and 1 S at 3.49 Å, where Cs had 9 O at 3.06 to 3.38 Å and 1 S at 3.73 Å. At a charge of 0 the defect has the localised electron. 33% of its orbital is on one O, with 34% in all on two more O and 26% on one S nearby. The first O's bond to S, of 1.48 Å, lengthens by 0.27 Å, its bond to Ba, of 2.94 Å, shortens by 0.35 Å, and its 4 bonds to Cs, of 3.18 to 3.83 Å, change by between −0.39 and +0.39 Å. The O moves 0.53 Å relative to those neighbours.", "At a charge of 0 the defect can capture a hole from the valence-band top, which frees 5.34 eV. The atoms then move, by 5.3 amu^½ Å in mass-weighted distance, and give 3.67 eV to phonons, so the emission peaks at 1.67 eV. Of that relaxation, 0.42 eV is the correction for the cell's size, mostly for the ions' polarisation beyond it. The motion and its forces are only those within the cell. By the forces that set off that motion, the phonons' mean energy is 55 meV, and so the Huang–Rhys factor is 67. That makes the band 1.06 eV wide at half its height in the cold, and 1.19 eV at 300 K. The two states' parabolas cross 0.19 eV up, which is the classical barrier to capture without light. Any error in HSE06's gap passes into these energies. Stiff modes rule the phonons' mean energy, so the Huang–Rhys factor is a lower bound. The hole is taken from its band's edge, though by this method it first traps itself in this crystal, by 0.98 eV, which would lower the zero-phonon line by as much. In our tests in GaN, this method's emission peaks were 0.15 to 0.9 eV too low.", "By this method an electron also traps itself in the perfect crystal, by 0.71 eV, so no more than the rest of its depth binds it to the defect.", "With the Fermi level at the valence-band top, the formation energy is 10.51 eV at a charge of −1. By these runs that charge is never stable, and in a larger cell the defect may not keep it.", "O₂ is taken as no richer than at 1000 K and 1 bar, and all else is at 0 K. With the Fermi level less than 3.52 eV above the valence-band top its energy is below zero, so it would form until it had pushed the Fermi level back.", "Only the nearest neighbours are listed, so longer bonds may be left out. HSE06 often makes so wide a gap too narrow, by a few tenths of an eV or, in the widest, by over 2 eV, so levels may lie further from one edge or both than is given, and one just inside the true gap may be missed. The edges' error also passes into the formation energies of charged states, and of those with a shallow or localised carrier.", "The remaining notes are on the crystal's structure and ground state.", "Learned potentials relaxed some other structures of this formula and put them higher, and DFT didn't calculate them, so one may still be lower."], "on_the_method": {"known_error": "Twenty donors' levels were 0.15 eV from measured ones on average, but the seven deeper than 0.1 eV were 0.4 off and the worst 1.4; formation energies were 0.5 eV off for Schottky and Frenkel pairs, nearly all in halides, and a like calculation of neutral oxygen vacancies was 0.8 eV off."}}, "run_times": {"this_property": ["Our DFT code, r²SCAN single point (28 atoms, 24 k-points): 21 s on 4 vCPUs (Intel Xeon).", "Our DFT code, HSE06 single point with band energies (28 atoms, 12 k-points, bands at 1 k-point): 99 s on 16 vCPUs (Intel Xeon).", "Our DFT code, r²SCAN single point with band energies (28 atoms, 54 k-points, bands at 4 k-points): 9 s on 16 vCPUs (AMD EPYC).", "Our DFT code, r²SCAN DFPT Γ-point phonons, permittivity and Born charges with their ground state (28 atoms, 24 k-points, further k-points of its own for the field's response): 76 s on 16 vCPUs (AMD EPYC).", "pydefect, finite-size charge corrections, 20 runs: 2 to 3 s each on 4 vCPUs (AMD EPYC), summing to 49 s.", "Its runs, timed or not, include those on the perfect crystal, and any on an element, but not those behind its hull of competing phases."]}}